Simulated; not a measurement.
{"formula": "Ti4NiGe3", "space_group": "I4/mcm", "property": "Bader charges", "method": {"name": "r²SCAN, with Bader's analysis of the density", "program": "our DFT code", "known_error": "In our tests on over 100 crystals, our DFT code's and VASP's mean charges of an element differed by 0.01 e in the median, and by about 0.3 e at most, in perchlorates, where our DFT code's match a calculation with all the electrons."}, "notes": ["Sites are numbered by element in the order of the structure's list, and are given only where an element's atoms differ by 0.05 e or more.", "A Bader charge is not an oxidation state: in a salt it's usually smaller, and in an alloy it also counts how the atoms share the space.", "Our own script averages the atoms' charges, and gives any maximum of the density on a bond between two like atoms of a non-metal or metalloid to those atoms.", "Electrons between the atoms, as in an electride, count as an atom's unless the density has a maximum there.", "The remaining notes are on the crystal's structure and ground state.", "r²SCAN can give a metal moments that are too large, or that the real one lacks, and can choose the wrong order."], "caution": "The crystal's structure or ground state is in some doubt; see the notes after the results.", "values": {"mean_charges_e": {"Ti": 1.14, "Ni": -0.29, "Ge": -1.43}, "charges_of_unlike_sites_e": {"Ge1": -1.5, "Ge2": -1.39}, "mean_basin_volumes_Å3": {"Ti": 11.3, "Ni": 13.3, "Ge": 20.6}}, "structure": {"cell": {"a": 9.85, "c": 4.958}, "sites": [["Ti", "16k", 0.0843, 0.2218, 0], ["Ni", "4b", 0, 0.5, 0.25], ["Ge", "4a", 0, 0, 0.25], ["Ge", "8h", 0.1506, 0.6506, 0]], "relaxed_in": "r²SCAN", "starting_structure": "a calculated one from the Alexandria database"}, "ground_state": {"method": "r²SCAN", "program": "our DFT code", "energy_above_hull_meV_per_atom": 103, "magnetic_order": "ferromagnetic", "kind_of_order_is_decided_in_this_method": false}, "notes_on_the_results": {"notes": ["The remaining notes are on the crystal's structure and ground state.", "The magnetic order is undecided, since the lowest states are too close to rank with confidence."]}, "run_times": {"this_property": ["Our DFT code, r²SCAN single point with Bader charges (16 atoms, 360 k-points, spin-polarised): 26 s on 16 vCPUs (AMD EPYC)."]}}